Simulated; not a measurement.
{"formula": "BaHgSe2", "space_group": "Pmc2_1", "property": "the gap in a hybrid whose exact exchange follows the crystal's screening at every distance", "method": {"name": "a range-separated dielectric-dependent hybrid, starting from the crystal as relaxed in r²SCAN+rVV10", "program": "dft", "run_in": "DD-RSH-CAM with spin–orbit coupling", "in_general": "DD-RSH-CAM (Chen et al., 2018, Phys. Rev. Materials 2, 073803) has full exact exchange at short range, and at long range a share 1/ε∞, by r²SCAN. Elements beyond Ni bring spin–orbit coupling, except beside some lanthanides. Zero-point motion is omitted. On 37 semiconductors without O or Cu, at measured cells, its mean error was 0.16 eV, and plain HSE06's 0.22. Many oxides' gaps are 0.5 to 1 eV too wide. The DFT code gives the permittivity, the screening and the levels. Our own scripts fit the range, and find the band edges, taking levels between the k-mesh's points from a like hybrid of shorter range."}, "values": {"band_gap_by_DD-RSH-CAM_in_eV": 1.82, "excess_of_the_least_direct_gap_over_the_band_gap_by_DD-RSH-CAM_in_eV": 0.05, "electronic_permittivity_by_r²SCAN": 7.03, "inverse_range_of_the_screening_in_Å⁻¹": 1.19}, "structure": {"cell": {"a": 4.374, "b": 14.906, "c": 7.608}, "sites": [["Ba", "2a", 0, 0.1012, 0], ["Ba", "2a", 0, 0.3916, 0.3201], ["Hg", "2b", 0.5, 0.1433, 0.5066], ["Hg", "2b", 0.5, 0.3515, 0.8395], ["Se", "2a", 0, 0.2263, 0.621], ["Se", "2b", 0.5, 0.0164, 0.2755], ["Se", "2b", 0.5, 0.2603, 0.1116], ["Se", "2b", 0.5, 0.4701, 0.6113]], "relaxed_in": "r²SCAN+rVV10", "starting_structure": "a measured one from the Crystallography Open Database"}, "notes_on_the_results": {"notes": ["The DFT code calculated the crystal as relaxed in r²SCAN+rVV10, with no atom moved, and made its orbitals self-consistent in the dielectric-dependent hybrid DD-RSH-CAM. Here its share of exact exchange falls from 100% at short range to 14.2% at long range, and the rest is PBE's. The share is half way down when two electrons are 0.40 Å apart.", "The share at long range is the inverse of the electronic permittivity, which by perturbation theory in r²SCAN is 7.03, the mean of the principal values 6.90, 7.04 and 7.15.", "The inverse range, μ = 1.19 Å⁻¹, is fitted to the screening, as calculated at 2086 wavevectors in the random-phase approximation on r²SCAN's bands.", "Band gap in DD-RSH-CAM, with spin–orbit coupling: 1.82 eV, indirect, from a point near k = (0.06, 0, 0) to the zone-boundary point k = (0, 0.5, 0). At their nearest, the two edges' k-points lie 0.23 Å⁻¹ apart. The least direct gap is 1.87 eV, at the zone-boundary point k = (0, 0.5, 0). Without the coupling the band gap is 1.90 eV. The change that the coupling makes was found on a coarser k-mesh. Here k is in the reciprocal axes of the conventional cell."]}, "run_times": {"this_calculation": ["r²SCAN DFPT permittivity and Born charges with their ground state (16 atoms, 60 k-points, 180-point k-mesh for the density and further k-points of its own for the field's response): 4.8 min on 16 vCPUs (Intel Xeon).", "RPA@r²SCAN dielectric matrix at one q-point with its ground state (16 atoms, 2 k-points, 2,070 empty bands, 150 eV screening cutoff): 79 s on 16 vCPUs (AMD EPYC).", "DD-RSH-CAM single point (16 atoms, 30 k-points): 2.0 min on 32 vCPUs (AMD EPYC).", "DD-RSH-CAM single point (16 atoms, 8 k-points): 99 s on 16 vCPUs (AMD EPYC).", "DD-RSH-CAM's screened stand-in single point with band energies (16 atoms, 30 k-points, bands at 6 k-points): 4.2 min on 32 vCPUs (AMD EPYC).", "DD-RSH-CAM's screened stand-in single point with band energies (16 atoms, 8 k-points, bands at 4 k-points): 2.3 min on 16 vCPUs (AMD EPYC).", "r²SCAN+SOC single point with band energies (16 atoms, 12 k-points, with a search for the band edges over many further k-points): 38 s on 16 vCPUs (Intel Xeon).", "DD-RSH-CAM+SOC single point (16 atoms, 8 k-points): 63 min on 16 vCPUs (Intel Xeon).", "DD-RSH-CAM's screened stand-in+SOC single point with band energies (16 atoms, 8 k-points, bands at 2 k-points): 6.8 min on 32 vCPUs (AMD EPYC).", "Together these used 27 vCPU-hours."]}}